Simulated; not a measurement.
{"formula": "In3AlSb4", "space_group": "P-43m", "property": "point defect", "of": {"defect": "In on Al's site"}, "method": {"name": "r²SCAN+rVV10 supercell at one k-point, searched from several starting structures in PBEsol, corrected for its size, and set against HSE06's band edges", "program": "VASP 6.6.1, with our DFT code for the band edges and the permittivity, and pydefect 0.10.1 for the correction", "known_error": "This sort of defect wasn't checked systematically, but donors' levels deeper than 0.1 eV were 0.4 eV from measured ones on average, and anion vacancies' 0.6 eV; formation energies were 0.5 eV off for Schottky and Frenkel pairs, nearly all in halides, and a like calculation of neutral oxygen vacancies was 0.8 eV off."}, "notes": ["Charges from +2 to −2 were calculated, in a supercell of 48 atoms whose images lie 11.1 Å apart. There, at one mean-value k-point, away from Γ, VASP relaxed twelve defect structures with PBEsol, and then, with r²SCAN+rVV10, the best at each charge that the defect held. A relaxation stops, often at its first step in the second functional, once it is predicted to gain under 4 meV more in the first or 8 meV in the second, and that gain is counted. One that runs out of steps may have up to 50 meV left. The size correction (after Kumagai and Oba) uses a static permittivity of 15.2.", "An electron that might trap itself beside it wasn't sought. Only the nearest neighbours are listed, so longer bonds may be left out.", "The remaining notes are on the crystal's structure and ground state.", "Without spin–orbit coupling, a narrow gap in r²SCAN+rVV10 of a compound of Sb, Te, Hg or Tl can be too wide as well as too narrow.", "With spin–orbit coupling a gap in r²SCAN+rVV10 is usually too narrow, so it needn't be nearer the real one than the gap without."], "values": {"host_band_gap_eV": 0.84, "stable_charges": [0], "transition_levels": [], "formation_energy_with_fermi_level_at_valence_band_top_eV": {"0": -0.08}, "formation_energy_with_fermi_level_in_mid_gap_eV": -0.08, "growth_for_these_energies": {"favours_the_defect": "most", "chemical_potentials_from_elements_at_0_K_eV": {"In": 0.0, "Al": -0.08}, "in_equilibrium_with": ["the phases into which the crystal would decompose, in its place", "solid InSb from the Materials Project"]}}, "structure": {"cell": {"a": 6.427}, "sites": [["In", "3c", 0, 0.5, 0.5], ["Al", "1a", 0, 0, 0], ["Sb", "4e", 0.2415, 0.2415, 0.2415]], "relaxed_in": "r²SCAN+rVV10", "starting_structure": "an ordered model of a disordered alloy, made by putting other elements into a structure from the Materials Project or the Crystallography Open Database and relaxing it with the learned potential PET-OMat"}, "ground_state": {"method": "r²SCAN+rVV10", "program": "our DFT code", "energy_above_hull_meV_per_atom": 6, "magnetic_order": "none"}, "notes_on_the_results": {"notes": ["Aligned by the mean electrostatic potential, HSE06's valence-band top lies 0.14 eV below r²SCAN+rVV10's, and its conduction-band bottom 0.10 eV above r²SCAN+rVV10's, whose gap is 0.59 eV with the supercell's settings. These values leave out spin–orbit coupling, which narrows the ground state's gap by 0.21 eV. Unless it is said below, a deep level stays put while those edges move, so its depth changes by that edge's shift.", "The defect is neutral at every Fermi level, with no level in the gap.", "At a charge of 0, it has 4 Sb at 2.82 Å, where Al had 4 Sb at 2.69 Å.", "These energies put the crystal 6 meV per atom above its competing phases of other formulas, which is within the functional's error, so it is taken as level with them, which narrows the chemical potentials' range or fixes them.", "When neutral it costs about nothing, so it mixes freely with the host.", "The remaining notes are on the crystal's structure and ground state.", "Another structure of this formula, one built by analogy with a form of In₃GaSb₄, in space group I-42m, lies 5 meV per atom below the crystal."]}, "run_times": {"this_property": ["Our DFT code, r²SCAN single point, 2 runs (8 atoms): 11 s (32 k-points) and 18 s (128 k-points) on 4 vCPUs (Intel Xeon).", "Our DFT code, r²SCAN single point with band energies, 3 runs (8 atoms, 5×5×5 k-mesh): from 14 s (bands at 4 k-points) to 20 s (bands at 36 k-points) on 4 vCPUs (Intel Xeon), summing to 49 s.", "Our DFT code, HSE06 single point with band energies (8 atoms, 54 k-points, bands at 2 k-points): 29 s on 16 vCPUs (AMD EPYC).", "Our DFT code, r²SCAN DFPT Γ-point phonons, permittivity and Born charges with their ground state (8 atoms, 128 k-points, 128-point k-mesh for the density and further k-points of its own for the field's response): 39 s on 16 vCPUs (AMD EPYC).", "pydefect, finite-size charge corrections, 11 runs: 2 to 3 s each on 4 vCPUs (Intel Xeon), summing to 25 s.", "Its runs, timed or not, include those on the perfect crystal, and any on an element, but not those behind its hull of competing phases."]}}